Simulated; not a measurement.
{"formula": "NiI2", "space_group": "R-3m", "property": "relaxed structure and ground state", "method": {"name": "rev-vdW-DF2", "program": "VASP 6.6.1", "in_general": "The crystal is relaxed with density functional theory in VASP, a plane-wave PAW code, using rev-vdW-DF2, a nonlocal van der Waals functional, with spin. DFT starts from a learned potential's guess (PET-MAD or PET-OMat) where that lies near the starting structure, and from the starting structure too where the guess goes far. A few collinear magnetic orders are tried wherever a moment survives, and the relaxation keeps the starting symmetry unless such an order lowers it. All this is at 0 K, for perfectly ordered crystals, without zero-point energy, spin–orbit coupling or a Hubbard U. VASP gives the energies, forces and stresses, and our own optimiser moves the atoms and the cell, with the stress corrected for the finite cutoff.", "caveats": ["Spin–orbit coupling, which is left out, may narrow or close this gap. In our tests on 207 iodides, pooled over methods from PBE and r²SCAN to hybrids and G₀W₀, it took 0.2 eV off the gap in the median, and up to 0.5.", "This functional's exchange is a GGA's, which makes a magnetic insulator's gap far too narrow, or closes it. In our test rev-vdW-DF2 gave NiCl₂ 1.0 eV, where HSE06 gave 4.2."]}, "notes": ["This functional's exchange is a GGA's, which makes a magnetic insulator's gap far too narrow, or closes it. In our test rev-vdW-DF2 gave NiCl₂ 1.0 eV, where HSE06 gave 4.2."], "structure": {"cell": {"a": 3.925, "c": 19.018}, "sites": [["Ni", "3a", 0, 0, 0], ["I", "6c", 0, 0, 0.2541]], "relaxed_in": "rev-vdW-DF2", "starting_structure": "a calculated one from the Materials Project", "before_relaxation": {"space_group": "R-3m", "cell": {"a": 3.955, "c": 21.024}, "sites": [["Ni", "3a", 0, 0, 0], ["I", "6c", 0, 0, 0.2605]]}}, "values": {"volume_Å3_per_atom": 28.19, "density_g_per_cm3": 6.14, "formation_energy_eV_per_atom": -0.123, "band_gap_eV": 0.2, "least_direct_gap_eV": 0.5, "magnetic_order": "antiferromagnetic", "net_spin_moment_μB_per_formula_unit": 0.0, "largest_atomic_spin_moment_μB": 1.19}, "notes_on_the_results": {"notes": ["Relaxed NiI₂: space group R-3m, 3 atoms in the primitive cell, 28.19 Å³ per atom, 6.14 g/cm³", "Neighbours: Ni has 6 I at 2.72 Å [NiI₆ octahedron]. I has 3 Ni at 2.72 Å. The shortest Ni–Ni distance is 3.92 Å.", "The strongest bonds, judged by their lengths, form layers, and the shortest contact between those is I–I at 4.02 Å.", "Formation energy: −0.123 eV per atom, from ferromagnetic fcc Ni (space group Fm-3m) and solid I₂ (space group Cmce).", "Magnetism: antiferromagnetic, with no net moment. Spins are parallel out to 3.92 Å, and opposed in all of the Ni–Ni pairs at 6.73 Å and in none at 6.80 Å. The spins form alternating (001) layers, 6.3 Å apart. The moments within atomic spheres, whose radii are about 0.4 of each atom's shortest bond and so grow with it, are Ni ±1.19, I ±0.21 μB.", "This is the lowest state found from 13 collinear starts. On one structure close to the final one, rougher runs with fewer k-points give the states these energies in meV per Ni, by the share of Ni–Ni pairs that are opposed: this order (none at 3.92 Å and all at 6.73 Å), −45; 2/3 at 3.92 Å and 1/3 at 6.73 Å, −10.6; parallel, 0; 2/3 at 3.92 Å and 2/3 at 6.73 Å, +23. With each relaxed and with the full k-points, this state lies 37 meV per Ni below parallel spins.", "Band gap (rev-vdW-DF2): 0.20 eV, indirect. The least direct gap is 0.50 eV. That is in the zone of the magnetic cell, which is twice as large as the crystal's primitive cell and folds its bands. Spin–orbit coupling, which is left out, may narrow or close this gap. In our tests on 207 iodides, pooled over methods from PBE and r²SCAN to hybrids and G₀W₀, it took 0.2 eV off the gap in the median, and up to 0.5."]}, "run_times": {"this_calculation": ["VASP, rev-vdW-DF2 single point, 17 runs (light settings): from 14 s (3 atoms, 200 k-points) to 63 s (6 atoms, 100 k-points, spin-polarised) on 16 vCPUs, summing to 11 min.", "The learned potential PET-OMat, finite-difference Hessian to precondition DFT's relaxation, 8 runs: from 9 s to 12 s (both of those: 3 atoms) on 4 vCPUs (AMD EPYC), summing to 82 s.", "VASP, rev-vdW-DF2 relaxation, 8 runs: from 69 s (3 atoms, 256 k-points, 4 steps) to 5.7 min (3 atoms, 108 k-points, spin-polarised, 9 steps) on 16 vCPUs, summing to 28 min.", "VASP, rev-vdW-DF2 single point with band energies (6 atoms, 128 k-points, bands at 136 k-points, spin-polarised): 3.0 min on 16 vCPUs (Intel Xeon).", "Together these used 11 vCPU-hours."]}}